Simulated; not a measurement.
{"molecule": "SnMe3(OPh)", "what": "The cross section and rate for the ionisation of trimethyl(phenoxo)tin by electrons, with its polarisability, in the gas", "formula": "C9H14OSn", "ligands": {"Me": "methyl", "OPh": "phenoxo"}, "about": "Each species is calculated as one molecule in vacuum, in its lowest form found. Molecules are chosen to fill series, and some have never been made.", "series": ["The ions of MMe3(OPh), in the gas", "The ions of SnMe3X, in the gas"], "method": {"structure": "The lowest form found of the neutral, a singlet, from starts that the learned potential OrbMol-v2 proposed. It was relaxed in ωB97X-D3(BJ), in PySCF.", "cross_section": "The binary-encounter-Bethe (BEB) model of Kim and Rudd (Phys. Rev. A 50, 3954), a formula with no fitted constant, on the binding and kinetic energies of Hartree–Fock orbitals from PySCF 2.15.1. Those are in def2-TZVP. The level with the largest share (96%) of the orbital that ωB97X-D3(BJ)'s ion lacks is moved to ωB97M-V's vertical ionisation energy, as is any that lies above that, and the others keep Hartree–Fock's energies, which are often too deep. The rates depend strongly on those levels, so they're rougher than the peak. It's the total over all the ions that a collision gives, but leaves out excitation followed by autoionisation. Orbitals of like energies are listed together. Atoms beyond Ne have that basis uncontracted, and SBKJC core potentials, after Huo and Kim (Chem. Phys. Lett. 319, 576). Ionisation from those cores is left out.", "on_G₀W₀'s_levels": "The same sum, on ωB97X-D3(BJ)'s orbitals in that basis, with their binding energies from PySCF's G₀W₀ (density-fitted, by analytic continuation), and with no level moved. Each estimates a band of the photoelectron spectrum, without spin–orbit coupling, though beyond about 20 eV a real band often breaks up into satellites. Levels that DFT puts deeper than 40 eV only keep DFT's energies, and are marked so. A level's make-up is Löwdin's, in the free atoms' orbitals.", "dipole_and_polarisability": "ωB97M-V without its VV10 term, in PySCF, with all electrons in x2c-TZVPPall and diffuse functions. The polarisability is the electronic part alone, from the dipole in small static fields."}, "checks_against_measurements": ["On 13 measured peak cross sections of main-group molecules (etchants, CO2 and halides of Si, Ga, Ge and Sn), BEB on Hartree–Fock's levels is off by a mean of 1.54 Å² (20.6%), and it misses the limits that were set beforehand (20% in values, 50% in their differences, and 85% of those with the right sign). Its mean signed error is -9.8%, and its largest is 3.71 Å². Its differences between related molecules are 38% off, and 10 of the 11 that are clearly not zero have the right sign. On those 13, BEB on G₀W₀'s levels is off by 22.7%, and misses the limits too. On 7 more (alcohols, oxides of nitrogen and C2H2), which are too few to judge, the two are off by 12.5% and 20.6%, or 16.1% and 19.5% with a rough value for SiMe4.", "The rates, and the cross sections away from the peak, aren't checked.", "On 240 measured photoelectron bands up to 20 eV, of 50 small closed-shell molecules with no metal (matched in order), G₀W₀ is off by a mean of 0.24 eV (1.6%) and at most 1.0 eV, which passes the limit of 3% that was set beforehand. On 58 measured first bands of closed shells, many with heavy atoms, G₀W₀ is off by a mean of 0.15 eV (1.3%) and at most 0.5 eV, which passes the limit of 3% that was set beforehand. Radicals' aren't checked.", "On 16 measured polarisabilities (of hydrides, halides, three metallocenes and OsO4), ωB97M-V is off by a mean of 0.31 Å³ (3.6%), which passes the limit of 6% that was set beforehand, as do its trends. It had no case like this one, so this counts as unchecked."], "vertical_ionisation_energy_eV": {"ωB97M-V": 7.72, "PBE0-D3(BJ)": 7.62, "r²SCAN-D4": 7.55, "B2GP-PLYP-D3(BJ)": 7.8}, "Hartree–Fock_orbitals_[binding_eV,kinetic_eV,electrons]": [[8.0, 34.9, 2, "moved to the ionisation energy"], [9.0, 28.0, 2], [11.0, 27.8, 4], [12.1, 47.9, 2], [12.6, 32.2, 2], [13.6, 40.1, 4], [14.9, 33.7, 2], [15.0, 27.4, 4], [15.2, 28.4, 4], [15.3, 25.9, 2], [15.6, 27.0, 2], [15.7, 31.6, 4], [16.3, 32.5, 2], [17.2, 40.9, 2], [18.0, 33.8, 2], [19.0, 33.6, 2], [21.7, 42.8, 2], [22.4, 38.5, 2], [25.2, 32.7, 4], [25.9, 30.6, 2], [26.7, 45.4, 2], [27.3, 41.9, 2], [30.7, 40.9, 2], [36.4, 68.4, 2], [305.6, 435.9, 18], [558.8, 794.4, 2]], "BEB_cross_section_Å²": {"8 eV": 0.0622, "10 eV": 0.726, "12 eV": 1.75, "15 eV": 3.93, "20 eV": 9.52, "30 eV": 17.8, "50 eV": 24.7, "70 eV": 26.2, "100 eV": 25.4, "200 eV": 20.1, "500 eV": 11.8, "1000 eV": 7.11}, "its_peak": {"eV": 74, "Å²": 26.2}, "BEB_rate_coefficient_for_Maxwellian_electrons_m³_per_s": {"kT = 2 eV": {"value": 9.9e-16, "with_the_methods'_highest_and_lowest_ionisation_energies": [9.6e-16, 1.1e-15]}, "kT = 3 eV": {"value": 6.4e-15, "with_the_methods'_highest_and_lowest_ionisation_energies": [6.3e-15, 6.6e-15]}, "kT = 5 eV": {"value": 3.7e-14, "with_the_methods'_highest_and_lowest_ionisation_energies": [3.6e-14, 3.7e-14]}, "kT = 10 eV": {"value": 1.8e-13, "with_the_methods'_highest_and_lowest_ionisation_energies": [1.8e-13, 1.8e-13]}}, "on_G₀W₀'s_levels": {"G₀W₀_levels_[binding_eV,kinetic_eV,electrons,make-up]": [[7.9, 40.4, 2, "75% C 2p, 23% O 2p"], [8.9, 29.9, 2, "98% C 2p"], [10.3, 41.0, 2, "53% C 2p, 28% O 2p"], [10.5, 28.8, 2, "73% C 2p"], [10.8, 40.1, 2, "50% C 2p, 26% O 2p"], [11.4, 36.6, 2, "63% C 2p, 30% O 2p"], [12.3, 41.0, 4, "61% C 2p, 24% H 1s"], [13.4, 32.2, 2, "63% C 2p"], [14.1, 30.0, 6, "60% C 2p, 32% H 1s"], [14.2, 27.6, 6, "58% C 2p, 31% H 1s"], [14.5, 29.4, 4, "60% C 2p, 26% H 1s"], [14.8, 29.8, 2, "61% C 2p, 22% H 1s"], [15.2, 40.9, 2, "69% C 2p"], [16.2, 32.4, 2, "48% C 2p, 22% H 1s"], [17.1, 33.3, 2, "46% C 2p, 21% O 2p"], [19.0, 43.3, 2, "46% C 2p, 26% C 2s"], [19.5, 39.0, 2, "50% C 2p, 28% C 2s"], [22.4, 33.8, 6, "52% C 2s, 36% H 1s"], [23.0, 42.9, 4, "55% C 2s, 26% C 2p"], [25.8, 41.7, 2, "65% C 2s, 22% C 2p"], [30.4, 68.4, 2, "60% O 2s"], [279.5, 435.5, 18, "99% C 1s", "DFT's"], [522.4, 793.8, 2, "100% O 1s", "DFT's"]], "BEB_cross_section_Å²": {"8 eV": 0.0253, "10 eV": 0.63, "12 eV": 1.92, "15 eV": 4.93, "20 eV": 11.6, "30 eV": 21.0, "50 eV": 28.4, "70 eV": 29.7, "100 eV": 28.7, "200 eV": 22.5, "500 eV": 13.0, "1000 eV": 7.87}, "its_peak": {"eV": 71, "Å²": 29.7}, "BEB_rate_coefficient_for_Maxwellian_electrons_m³_per_s": {"kT = 2 eV": 1.1e-15, "kT = 3 eV": 7.4e-15, "kT = 5 eV": 4.4e-14, "kT = 10 eV": 2.1e-13}, "agreement": "Its first level, at 7.87 eV, is 2% above ωB97M-V's vertical ionisation energy. Its peak is 13% above that on Hartree–Fock's levels, and its rate at kT = 3 eV is 16% above theirs."}, "in_ωB97M-V": {"dipole_moment_D": 2.97, "mean_polarisability_Å³": 22.5}, "atoms_in_ωB97X-D3(BJ)_Å": "Sn 0.000 0.000 0.000; C -1.794 1.002 0.542; H -1.667 1.446 1.540; H -2.022 1.804 -0.176; H -2.643 0.304 0.575; C 1.335 1.178 -1.144; H 0.922 1.380 -2.144; H 1.518 2.136 -0.637; H 2.294 0.652 -1.257; C -0.283 -1.957 -0.774; H 0.651 -2.529 -0.670; H -0.552 -1.914 -1.841; H -1.079 -2.485 -0.231; C -0.630 -1.390 2.926; C -1.034 -1.961 4.135; C -0.202 -1.925 5.253; C 1.051 -1.309 5.144; C 1.463 -0.737 3.944; C 0.625 -0.769 2.814; O 1.073 -0.201 1.675; H -1.302 -1.433 2.063; H -2.016 -2.440 4.198; H -0.521 -2.372 6.198; H 1.718 -1.274 6.011; H 2.438 -0.253 3.852", "run_times": ["ωB97X-D3(BJ) relaxations of a neutral species, with its vibrations, and its single points in four functionals and with spin–orbit coupling, and its ions at that structure, its Hartree–Fock orbitals and its dipole in small fields, in PySCF (25 atoms): 1,188 s on 16 vCPUs (Intel Xeon).", "ωB97X-D3(BJ) single points of a neutral and its cation, with the neutral's Hartree–Fock orbitals and G0W0 levels, in PySCF (25 atoms): 268 s on 16 vCPUs (AMD EPYC)."]}